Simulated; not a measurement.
{"formula": "TiVSnC", "space_group": "P-3m1", "property": "relaxed structure and formation energy", "method": {"name": "r²SCAN", "program": "dft", "known_error": "On alloys and other crystals with few anions or none in our tests, it missed measured formation enthalpies by 0.05 eV per atom and volumes by 1.5% on average. Its competing phases and elements may have used any of our builds. Put on one zero, their energies agreed within 0.13 meV per atom in nine of ten, but about one magnetic run in fifty ended in another state."}, "notes": ["A learned potential took the relaxation's first steps, and DFT finished it. No distortion of lower symmetry was looked for, except any that an order of spins or orbitals brings, so the crystal may be unstable against one.", "The values with spin–orbit coupling rest on a further run, with no atom moved. All the others leave it out.", "The hull is built from a list of measured and predicted phases of these elements, in the same method. Most of those were relaxed by a learned potential and then loosely by DFT, which in a few left the potential's cell as it was.", "In our tests the cohesive energies of 22 transition metals missed by 0.4 eV per atom on average, and a compound carries its elements' errors in proportion.", "The states at the Fermi level are averaged over about 0.1 eV.", "A label such as C1 counts that element's sites, in the structure's order.", "Our list of phases has no other structure of this formula, so none was compared.", "r²SCAN puts grey tin, the reference for Sn, about 0.1 eV per atom too far below white tin, the metal (against the real difference in Mehl et al., arXiv:2010.07168). So a metal's formation energy can be about 0.1 eV too high for each Sn atom, as our fit to measured intermetallics also finds, with a wide scatter. That changes its energy above the hull only where elemental Sn is a competing phase."], "structure": {"cell": {"a": 3.142, "c": 13.24}, "sites": [["Ti", "2d", "1/3", "2/3", 0.0846], ["V", "2d", "1/3", "2/3", 0.4274], ["Sn", "2d", "1/3", "2/3", 0.7403], ["C", "1a", 0, 0, 0], ["C", "1b", 0, 0, 0.5]], "relaxed_in": "r²SCAN", "before_relaxation": {"source": "a calculated one, made by putting other elements into a structure from the Materials Project or the Crystallography Open Database and relaxing it with the learned potential PET-OMat", "space_group": "P-3m1", "cell": {"a": 3.151, "c": 13.331}, "sites": [["Ti", "2d", "1/3", "2/3", 0.0833], ["V", "2d", "1/3", "2/3", 0.4258], ["Sn", "2d", "1/3", "2/3", 0.7408], ["C", "1a", 0, 0, 0], ["C", "1b", 0, 0, 0.5]]}}, "values": {"formation_energy_eV_per_atom": -0.593, "energy_above_hull_meV_per_atom": 22, "cohesive_energy_eV_per_atom": 5.65, "band_gap_eV": 0.0, "states_at_fermi_level_per_eV_per_atom": 0.46, "unenhanced_sommerfeld_coefficient_mJ_per_K2_per_mol_of_atoms": 1.09, "density_g_per_cm3": 6.73, "volume_Å3_per_atom": 14.15, "magnetic_order": "none", "formation_energy_with_spin_orbit_eV_per_atom": -0.593, "band_gap_with_spin_orbit_eV": 0.0, "states_at_fermi_level_with_spin_orbit_per_eV_per_atom": 0.46, "dimensions_of_bonding": 3, "is_polar": false, "nearest_neighbours_Å": {"V–C": 2.05, "Ti–C": 2.13, "V–Sn": 2.87}, "neighbours": {"Ti": "3 C at 2.13 Å, 9 Ti (3 at 2.88 and 6 at 3.14 Å) and 3 Sn at 2.94 Å", "V": "3 C at 2.05 Å, 9 V (3 at 2.64 and 6 at 3.14 Å) and 3 Sn at 2.87 Å", "Sn": "3 V at 2.87 Å, 3 Ti at 2.94 Å and 6 Sn at 3.14 Å [anticuboctahedron]", "C1": "6 Ti at 2.13 Å [CTi₆ octahedron, angles 85 to 95°]", "C2": "6 V at 2.05 Å [CV₆ octahedron, angles 80 to 100°]"}, "lowest_mixture_of_other_formulas": [{"formula": "Ti2SnC", "space_group": "P6_3/mmc", "share_of_atoms": 0.5, "formation_energy_eV_per_atom": -0.8, "structure_is_from": "the Materials Project"}, {"formula": "V2C", "space_group": "Pnma", "share_of_atoms": 0.375, "formation_energy_eV_per_atom": -0.572, "structure_is_by_analogy": true}, {"formula": "Sn", "share_of_atoms": 0.125}], "energy_above_that_mixture_meV_per_atom": 22}, "notes_on_the_results": {"notes": ["Through its 3 C, Ti shares edges with 3 Ti, and corners with 9 Ti (Ti–C–Ti 95 to 180°). Through its 3 C, V shares edges with 3 V, and corners with 9 V (V–C–V 100 to 180°). That count leaves out Sn.", "The formation energy is relative to ω-Ti (lower in r²SCAN than its usual form), bcc V, grey Sn and graphite.", "The V₂C in the mixture lies 9 meV per atom below a measured form, which is in space group Pbcn (COD 1533881).", "No lower state came from starting with parallel or opposed spins."]}, "run_times": {"relaxation_and_ground_state": ["r²SCAN single point, 8 runs: from 6 s (8 atoms, 288 k-points, light settings) to 21 s (16 atoms, 144 k-points, spin-polarised, light settings) on 4 vCPUs (AMD EPYC), summing to 98 s.", "r²SCAN single point, 2 runs (16 atoms, 144 k-points, spin-polarised, light settings): 14 to 15 s each on 16 vCPUs (AMD EPYC).", "r²SCAN relaxation (8 atoms, 432 k-points, 6 steps): 8 s on 16 vCPUs (AMD EPYC).", "r²SCAN single point with band energies (8 atoms, 441 k-points, bands at 192 k-points): 18 s on 4 vCPUs (AMD EPYC).", "r²SCAN single point with density of states (8 atoms, 225 k-points, 1,800-point k-mesh for the density of states): 15 s on 4 vCPUs (AMD EPYC).", "r²SCAN+SOC single point with density of states (8 atoms, 225 k-points, 1,800-point k-mesh for the density of states): 17 s on 16 vCPUs (AMD EPYC).", "Together these used 23 vCPU-minutes."]}}